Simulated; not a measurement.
{"formula": "Al8O5(BO4)(BO3)3", "space_group": "C2/m", "property": "surface energy and band edges", "of": {"face": "(1 0 0)", "termination": "O (out of 3 O), with O (out of AlO5) at 0.11 Å, half a plane of Al at 1.17 Å, O at 2.02 Å, AlO4 (out of AlO5) at 2.19 Å, 2 O (out of 3 O) at 2.36 Å and B at 2.69 Å beneath it as cut"}, "method": {"name": "r²SCAN on a slab, with HSE06 for the band edges that are marked so", "program": "dft", "known_error": "In our tests on ten faces, ionisation energies were on average 0.4 eV off in HSE06 and 0.8 in r²SCAN, and up to 1.1 and 1.7 too low (MgO), and seven faces' affinities 0.3 and 0.4 eV off on average, and up to 0.9 and 1.2; the surface energy is untested."}, "notes": ["The band edges are the crystal's own, and leave out the face's states in the gap.", "The cut isn't flat, but goes round some atoms.", "The cut breaks 12.0 Al–O (1.88 to 2.06 Å) and 2.4 B–O (1.44 Å) bonds per nm², for the two new faces together.", "The slab is bare and stoichiometric. A learned potential (PET-OMat) chose its cut and starting positions, from which r²SCAN relaxed it, with its middle held. A reconstruction may have been missed.", "The remaining notes are on the crystal's structure and ground state.", "The gap in r²SCAN is typically 20 to 30% too narrow, by our tests."], "caution": "Some of these results are doubtful; see the notes after them.", "structure": {"cell": {"a": 14.753, "b": 5.536, "c": 15.057, "beta": 91.1}, "sites": [["Al", "4e", 0.25, 0.25, 0], ["Al", "4f", 0.25, 0.25, 0.5], ["Al", "4i", 0.0694, 0, 0.0687], ["Al", "4i", 0.1704, 0, 0.3442], ["Al", "4i", 0.3062, 0, 0.1583], ["Al", "4i", 0.362, 0, 0.3371], ["Al", "8j", 0.0014, 0.2439, 0.7554], ["B", "4i", 0.1115, 0, 0.6127], ["B", "4i", 0.1234, 0, 0.8827], ["B", "4i", 0.3726, 0, 0.6304], ["B", "4i", 0.3986, 0, 0.8963], ["O", "4i", 0.0565, 0, 0.9512], ["O", "4i", 0.0703, 0, 0.2835], ["O", "4i", 0.0734, 0, 0.7992], ["O", "4i", 0.1798, 0, 0.5516], ["O", "4i", 0.1962, 0, 0.0622], ["O", "4i", 0.2591, 0, 0.2674], ["O", "4i", 0.2902, 0, 0.4329], ["O", "4i", 0.3328, 0, 0.9584], ["O", "4i", 0.4193, 0, 0.2239], ["O", "4i", 0.4334, 0, 0.6994], ["O", "8j", 0.0656, 0.2843, 0.1355], ["O", "8j", 0.0789, 0.2174, 0.6435], ["O", "8j", 0.1604, 0.286, 0.4045], ["O", "8j", 0.1813, 0.2162, 0.8937]], "relaxed_in": "r²SCAN", "starting_structure": "a calculated one from the Open Quantum Materials Database", "slab": {"atoms": 180, "thickness_A": 22.1, "surface_cell": {"a": 5.54, "b": 15.06, "gamma": 90.0}}}, "values": {"surface_energy_J_per_m2": 1.16, "ionisation_energy_eV": 8.83, "electron_affinity_eV": 3.83, "ionisation_energy_hse06_eV": 9.7, "electron_affinity_hse06_eV": 3.51, "gap_at_face_eV": 3.6, "filled_surface_states_above_valence_top_eV": 1.4, "tensile_surface_stress_averaged_over_directions_N_per_m": 0.3, "outer_atoms_move_out_from_slab_middle_A": {"O": -0.16}}, "ground_state": {"method": "r²SCAN", "program": "dft", "energy_above_hull_meV_per_atom": 0, "magnetic_order": "none"}, "notes_on_the_results": {"notes": ["Relaxing moves O atoms by up to 1.0 Å, so the values are of a face that has rearranged, and may no longer end as it was cut.", "The surface energy isn't converged with thickness: a thinner slab gives 1.25 J/m².", "The face's states suggest that broken B–O bonds are left dangling, and a face that rebonds can have a far lower energy and other band edges."]}, "run_times": {"this_property": ["The learned potential PET-OMat, first guess at the structure, which DFT may not use (60 atoms): 17 s on 4 vCPUs (Intel Xeon).", "The learned potential PET-OMat, screening and relaxations of candidate slabs, 4 runs: from 6.1 min (at most 128 atoms, 1 face) to 18 min (at most 200 atoms, 6 faces) on 16 vCPUs (AMD EPYC), summing to 45 min.", "r²SCAN relaxation in a fixed cell, 6 runs (cell with vacuum): from 33 s (120 atoms, 3 k-points, 6 steps) to 2.1 min (180 atoms, 6 k-points, 7 steps) on 16 vCPUs (Intel Xeon), summing to 7.0 min.", "r²SCAN single point, 12 runs: from 15 s (120 atoms, 3 k-points, cell with vacuum) to 1.9 min (180 atoms, 8 k-points, cell with vacuum) on 16 vCPUs (Intel Xeon), summing to 7.7 min.", "r²SCAN single point with band energies, 4 runs: from 14 s (60 atoms, 12 k-points, bands at 1 k-point) to 3.9 min (180 atoms, 8 k-points, bands at 18 k-points, cell with vacuum) on 16 vCPUs (Intel Xeon), summing to 11 min.", "HSE06 single point with band energies (60 atoms, 12 k-points, bands at 1 k-point): 43 s on 16 vCPUs (Intel Xeon).", "HSE06 single point, 3 runs (120 atoms, 3 k-points, cell with vacuum): 2.2 to 3.9 min each on 16 vCPUs (Intel Xeon), summing to 9.5 min.", "Together these used 22 vCPU-hours.", "These runs were for 3 cuts of its faces together."]}}